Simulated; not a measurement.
{"film": "amorphous In₂O₃", "defect": "one added H", "method": "Plane-wave PAW DFT in VASP 6.6.1, with the potentials In_d, Ga_d_GW, Zn, O and H, at 450 eV, in a periodic amorphous cell of about 72 metal atoms, made self-consistent at the one k-point (¼, ¼, ¼). Each run begins with a rough one in PBEsol, which in a charged cell gives a BRMIX warning, as it starts from neutral atoms. Every run is a single point at a structure that r²SCAN relaxed in our DFT code, in a cell that a learned potential had quenched. A defect's structure is a minimum from a search about one site. It needn't be the lowest there, nor its charge the stable one. The cell has one defect for about 100 O, and a uniform background cancels any charge. Its O are matched to the perfect film's by the least movement, which also names any vacant site, and a distance from the defect is from the nearest of that site and its H. r²SCAN and LAK are meta-GGAs, and HSE06 is a screened hybrid. A quadrupole coupling, as NMR sees it, is C_Q = eQV_zz/h, where V_zz is the largest principal value in size of the electric field gradient at the nucleus, with the atoms at rest and no spin. η is that tensor's asymmetry, from 0 to 1, and near 1 the sign of C_Q means little. Q is 2.85783 for ²H, −25.58 for ¹⁷O, 772 for ¹¹⁵In, 107 for ⁷¹Ga and 122 for ⁶⁷Zn, in mb (Pyykkö, Mol. Phys. 116, 1328, 2018), the last good to 8%. The cores are frozen, so their polarisation is left out. The atoms described are any H, any hydroxyl's O, the nearest metal to any H on metal and, where electrons are trapped, the nearby metal or pair of metals whose spheres gain most s electrons in r²SCAN. Beside an H, those must also match the metals that hold the electrons in our DFT code. If that leaves no O or no metal, the most changed one is added, which is that within 4 Å whose 1s level the defect moves most, up or down. In, Ga and Zn count as bonded to O within 2.65, 2.35 and 2.5 Å, and to H within 2.45, 2.2 and 2.25, and H to O within 1.3.", "film's_making": "The film is modelled by 7 cubic, periodic and stoichiometric cells of 180 atoms, with no surface and no hydrogen of their own. A learned potential cooled each from a melt, at 30 K/ps from 1,900 to 700 K, at no pressure. Most compositions were cooled more slowly, but those like this one then tend to crystallise. 5 more of this film's cells were dropped for beginning to crystallise. r²SCAN relaxed the cells to zero pressure, though a cube keeps a shear stress of about 1 GPa, and aged them: it put a vacancy (neutral, and +2) or a proton at each O, or a hydride beside each metal atom, relaxed, undid that and relaxed again, and kept any form that was over 0.04 eV lower with no O–O or metal–metal bond. A wider search can still find lower ones. A sputtered or ALD film isn't made so, and its structure may differ.", "known_errors": "Against PySCF's r²SCAN with all electrons in 11 small molecules, the gradients at In, Ga and Zn were on average 10 to 12% too small with the usual potentials, and 2 to 4% with semicore ones, which free the next s and p shells. With either they were about 4% too small at O, and 3% too large at H. In four cells of amorphous InGaZnO₄, semicore potentials raised In's by 10%, Ga's by 9% and Zn's by 4%. No value here is corrected for that. In five defects' cells with the usual potentials, a cutoff of 600 eV or four k-points moved an element's in r²SCAN by under 1% on average. No larger cell was tried, and no second code has repeated a film.", "lab_check": "Against seven measured couplings of Zn, Ga and O in crystalline oxides and hydroxides, r²SCAN's median miss was 20%, which misses our bar of 15%, LAK's 20% and HSE06's 18%. r²SCAN's were 20 to 26% too small at three Ga, 43% at the one Zn, and up to 17% too large at three O. With semicore potentials, which we tried afterwards, its median miss was 18%. We found none at In or H, or in a film.", "series": "Quadrupole couplings: added H atoms in amorphous In₂O₃", "cell": {"name": "cell 1, site 90", "atoms_with_no_defect": "In72 O108", "side_Å": 13.46, "film's_density_g/cm³": 6.77}, "charge": "−1", "hydrogen_is": "H on metal", "atoms_within_4_Å_of_the_defect_or_described_below,_by_their_numbers_in_this_cell,_xyz_in_Å": "H 180: 0.00 0.00 0.00; In 70: 0.14 1.84 -0.44; In 67: -1.23 -1.49 -0.62; O 96: -2.36 0.16 0.64; O 152: 0.96 0.90 -2.15; O 78: -0.16 -2.37 1.05; In 18: 1.38 -1.13 2.10; O 158: 0.62 -2.25 -1.56; In 41: 2.09 -0.79 -1.70; O 170: 1.94 1.98 0.71; O 90: 0.32 0.51 2.84; O 153: 2.81 -0.98 0.32; O 161: -0.92 2.54 1.35; O 84: -2.16 -0.27 -2.19; In 60: -1.76 0.83 2.61; O 145: -1.47 2.38 -1.83; In 12: -3.21 1.26 -0.96; In 33: 0.92 2.54 2.49; In 1: -0.83 1.16 -3.46; In 6: 1.28 -3.56 -0.05; O 167: -2.98 -2.52 0.50; O 86: -2.03 -1.37 3.09; In 66: 3.72 0.99 0.98", "about_this_form": ["This form came from a search for H on metal, which usually isn't the lowest at this charge: in r²SCAN a hydroxyl beside a metal–metal bond is often lower."], "nuclei": [{"nucleus": "²H of atom 180", "is": "an H on metal", "neighbours_(and_how_many_O_each_metal_has)": "In at 1.90 Å (5 O), In at 2.03 Å (6 O); nearest O at 2.45 and 2.52 Å", "C_Q_MHz": {"r²SCAN": 0.046, "LAK": 0.048, "HSE06": 0.047}, "η": {"r²SCAN": 0.29, "LAK": 0.28, "HSE06": 0.3}}, {"nucleus": "¹⁷O of atom 152", "is": "the most changed O within 4 Å", "neighbours_(and_how_many_O_each_metal_has)": "In at 2.08 Å (5 O), In at 2.11 Å (5 O), In at 2.24 Å (6 O), In at 2.29 Å (7 O)", "from_the_defect_Å": 2.52, "in_the_perfect_film": "In at 2.06 Å (5 O), In at 2.09 Å (5 O), In at 2.29 Å (7 O), In at 2.41 Å (6 O)", "moved_from_there_Å": 1.2, "in_the_perfect_film_in_r²SCAN": {"C_Q_MHz": -1.76, "η": 0.71}, "C_Q_MHz": {"r²SCAN": -2.22, "LAK": 2.19, "HSE06": -2.37}, "η": {"r²SCAN": 0.99, "LAK": 0.92, "HSE06": 0.95}}, {"nucleus": "¹¹⁵In of atom 70", "is": "the nearest metal to an H on metal", "neighbours": "O at 2.11, 2.14, 2.20, 2.20 and 2.23 Å; H at 1.90 Å; nearest metal In at 3.11 Å", "from_the_defect_Å": 1.9, "in_the_perfect_film": "O at 2.06, 2.12, 2.13, 2.13 and 2.17 Å; nearest metal In at 3.10 Å", "moved_from_there_Å": 0.18, "in_the_perfect_film_in_r²SCAN": {"C_Q_MHz": 122, "η": 0.97}, "C_Q_MHz": {"r²SCAN": 78, "LAK": 78, "HSE06": 80}, "η": {"r²SCAN": 0.63, "LAK": 0.58, "HSE06": 0.69}}], "other_atoms_within_4_Å": {"columns": "the atom (and its neighbours), its distance from the defect in Å, C_Q in MHz in the perfect film in r²SCAN, the same here in r²SCAN, LAK and HSE06, and η here in r²SCAN", "rows": ["In 67 (6 O and 1 H, was 7 O) 2.03 -144 -129 -127 -135 0.48", "O 96 (In4) 2.45 -2.18 -2.83 -2.72 -2.99 0.47", "O 78 (In4) 2.60 -1.75 -2.04 -2.02 -2.08 0.67", "In 18 (6 O) 2.75 -213 -243 -242 -256 0.31", "O 158 (In3) 2.81 2.26 3.58 3.34 3.70 0.28", "In 41 (5 O) 2.81 195 191 189 -202 1.00", "O 170 (In4, was In3) 2.86 -4.07 -3.74 -3.53 -3.94 0.80", "O 90 (In3) 2.90 4.28 4.55 4.25 4.76 0.68", "O 153 (In4) 2.99 1.42 1.25 1.23 1.31 0.76", "O 161 (In4) 3.02 2.56 2.26 2.13 2.38 0.12", "O 84 (In4) 3.09 1.29 1.13 1.00 1.25 0.78", "In 60 (6 O) 3.26 -134 146 145 153 0.80", "O 145 (In4) 3.34 2.09 2.14 2.04 2.20 0.70", "In 12 (6 O) 3.58 262 245 244 259 0.77", "In 33 (6 O) 3.67 -113 -101 -99 -106 0.16", "In 1 (6 O) 3.74 -282 -258 -257 -271 0.98", "In 6 (5 O) 3.79 157 159 159 167 0.63", "O 167 (In4) 3.93 1.58 -1.43 -1.30 -1.53 0.95", "O 86 (In4) 3.95 5.56 5.53 5.18 5.81 0.43", "In 66 (5 O) 3.97 174 180 178 189 0.84"]}, "run_times": ["r²SCAN ground state, with core levels and field gradients, in VASP, 2 runs (180 to 181 atoms): 620 to 678 s each on 16 vCPUs (AMD EPYC, Intel Xeon).", "LAK ground state, with core levels and field gradients, in VASP (181 atoms): 989 s on 16 vCPUs (AMD EPYC).", "HSE06 ground state, with core levels and field gradients, in VASP (181 atoms): 1,745 s on 16 vCPUs (Intel Xeon)."]}